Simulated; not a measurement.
{"formula": "Pt2Te3", "space_group": "R-3m", "property": "Seebeck coefficient against doping and temperature", "of": {"carriers": "holes"}, "method": {"name": "Boltzmann equation at a constant relaxation time, on HSE06's bands with spin–orbit coupling, as our own script fitted them to its levels and r²SCAN's", "program": "The DFT code and BoltzTraP2 26.3.1", "known_error": "In our tests on five undoped semimetals at 300 K, it had the wrong sign in two, and missed the measured coefficients by 8 to 79 μV/K, while it gave another, Fe₂VAl, a false gap of about 1 eV. In later tests with the DFT code on ScAs and WSi₂, whose bands overlap by over 1 eV, it had the right signs, and missed their small coefficients by up to 7 μV/K. Our only test on a doped crystal whose bands overlap by over 0.1 eV in r²SCAN was Cu₃SbSe₄, which is really a semiconductor, and there it missed measured coefficients by up to 370 μV/K."}, "notes": ["Each mass is that of one parabolic band with as many holes and the same conductivity or Seebeck coefficient. Those are of the holes alone, and count the undoped crystal's own among them.", "The values without an axis are for grains of all orientations side by side.", "While one sign of carrier conducts, the coefficient depends on how the relaxation time changes with energy, and not on its length. The second set of values has scattering in proportion to the density of states, which in doped crystals missed measurements by more, nearly always falling short, and sometimes had the wrong sign. Among undoped semimetals it had the measured sign in CoSi, NbP, NbAs, TaAs and ScAs, but on r²SCAN's bands not in Fe₂VAl.", "Doping only moves the Fermi level in the static crystal's bands, which is crude at 10²¹ per cm³. Phonon drag and polarons are left out, and whether the crystal can be so doped or so heated isn't calculated."], "caution": "Some of these results are doubtful; see the notes after them.", "values": {"seebeck_coefficient_microvolt_per_K": null}, "structure": {"cell": {"a": 4.012, "c": 51.652}, "sites": [["Pt", "6c", 0, 0, 0.0513], ["Pt", "6c", 0, 0, 0.1526], ["Te", "6c", 0, 0, 0.2551], ["Te", "6c", 0, 0, 0.3584], ["Te", "6c", 0, 0, 0.4625]], "relaxed_in": "r²SCAN+rVV10", "starting_structure": "a measured one from the Crystallography Open Database"}, "ground_state": {"method": "r²SCAN+rVV10", "program": "dft", "energy_above_hull_meV_per_atom": 0, "magnetic_order": "none"}, "notes_on_the_results": {"notes": ["The interpolation misses further points by about 20 meV, which is more than our check allows. So the figures are only a guide, and aren't counted as this crystal's values.", "The bands are r²SCAN's, corrected by a fit to HSE06's own levels at 46 k-points. Near the edges the fit misses a point that is left out of it by about 7 meV, on average.", "The bands have an overlap of 2.91 eV, against an overlap of 2.37 eV in r²SCAN with spin–orbit coupling. A narrow gap or an overlap can change much with the method, and these results with it. HSE06 was made self-consistent on a thin k-mesh, which can widen a narrow gap by about 0.05 eV.", "Within 0.3 eV of their top, the valence bands have maxima at Γ (one valley) and at the zone-boundary point k = (0, 0, 1.5) (one valley, 0.24 eV lower). Here k is in the reciprocal axes of the conventional cell. Valleys with a barrier of under 15 meV between them count as one.", "BoltzTraP2 interpolated the bands from 689 k-points that symmetry leaves distinct, and misses further points in and around the overlap by about 20 meV.", "If the real crystal has a gap, even HSE06 may leave it too narrow or closed, since the structure was relaxed without one, which can move the bonds that set it.", "The undoped crystal's own electrons and holes change the coefficient by 10 μV/K or more up to 10²⁰ per cm³ at 300 K, up to 10²¹ at 600 K and up to 10²¹ at 900 K, and the second set's often at heavier doping and lower temperature too. Those values hang on the overlap, and on giving electrons and holes the same relaxation time.", "The undoped values hang on the overlap, and the coefficient above all on the assumption that electrons and holes have the same relaxation time.", "The highest power factor is sought among the dopings of 10¹⁷ to 10²¹ per cm³ that give the coefficient the carriers' own sign, and leave the Fermi level within 0.5 eV of the overlap. At 600 and 900 K it is still rising at one of those limits. At 300, 600 and 900 K its coefficient is under 100 μV/K in size, so the carriers' own conduction of heat would leave a poor thermoelectric."]}, "run_times": {"this_property": ["r²SCAN single point, 2 runs (10 atoms): 3 s (49 k-points) and 20 s (400 k-points) on 4 vCPUs (AMD EPYC).", "r²SCAN single point with band energies (10 atoms, 200 k-points, bands at 111 k-points): 6 s on 16 vCPUs (AMD EPYC).", "r²SCAN+SOC single point with band energies, 13 runs (10 atoms, 200 k-points): from 41 s (bands at 4 k-points) to 3.5 min (bands at 77 k-points) on 16 vCPUs (AMD EPYC), summing to 27 min.", "Gaussian-process model of a hybrid's correction to the bands, 4 runs: 1 s each on 4 vCPUs (Intel Xeon), summing to 4 s.", "HSE06+SOC single point with band energies, 4 runs (10 atoms, 16 k-points, light settings): from 8.5 min (bands at 9 k-points) to 11 min (bands at 12 k-points) on 16 vCPUs, summing to 39 min.", "BoltzTraP2, band interpolation and Boltzmann transport (10 atoms, 20 bands, 689 irreducible k-points): 26 s on 4 vCPUs (Intel Xeon).", "BoltzTraP2, band interpolation and search for valleys (10 atoms, 20 bands, 689 irreducible k-points): 17 s on 4 vCPUs (Intel Xeon).", "Together these used 18 vCPU-hours."]}}